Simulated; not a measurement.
{"subject": "Diffusion of one Fe adatom on bare TiN(100)", "series": ["Adatoms on bare TiN(100), in which the adatom changes", "Fe adatoms on bare faces of compounds and semiconductors, in which the substrate changes"], "substrate": "The cell has Ti₃₆N₃₆ and one adatom, in 8.96 × 8.96 Å at 90°, and is 21.9 Å high. The slab was cut from the bulk crystal, with 4 atomic layers. The lowest 2 are held at the bulk's places. Its lattice constants are r²SCAN+rVV10's. The clean slab was relaxed in each semilocal method, also from one random shake, which found nothing lower by over 0.02 eV.", "method": {"r²SCAN+rVV10": "Plane-wave PAW in the DFT code, with a cutoff of 510 eV (the middle of a smooth one), 4 × 4 k-points shifted off Γ, Gaussian smearing of 0.15 eV extrapolated to zero, and a dipole correction. Spin is collinear, with a free moment. Each site and saddle is converged to 0.03 eV/Å on DFT's own forces, and each saddle's DFT curvature along its path is negative or nearly zero, unless a doubt says otherwise. Forces had an SCF tolerance of 1e-6 eV an atom, which is looser than the default. Each energy had the default, and the program's search for lower electronic states.", "rev-vdW-DF2": "Converged in the same way in the same cell, with a cutoff of 510 eV. Its points began at r²SCAN+rVV10's, and it had no search of its own for other sites or paths.", "RPBE": "Converged in the same way in the same cell, with a cutoff of 510 eV. Its points began at r²SCAN+rVV10's, and it had no search of its own for other sites or paths.", "search": "The learned potential PET-OMat-S v1.0.0, corrected to this case's 11 r²SCAN+rVV10 points, proposed the structures. From 6 unlike places it found 1 site and traced 1 path between sites. Exchange with the surface's atoms isn't covered. Every energy here is DFT's, but which sites a saddle joins, and the stability of each point in other directions, rest on that corrected potential.", "left_out": "The energies have no zero-point or thermal part, and no spin–orbit coupling. The cell is neutral, and the surface has no defects but those named."}, "known_errors": ["Against 87 measured barriers on flat faces, mostly of metals, r²SCAN+rVV10's median error is 26% (0.08 eV), more often too high than too low, which misses our mark of 20%. Between cases that share an adatom or a substrate and differ by over 0.1 eV, it has the right order in 169 of 186 pairs, with a mean error of 47% of the mean difference. The measurements have errors too, and those of different laboratories sometimes differ severalfold. Only 9 of them aren't on metals (Ge(001), Si(001), TiO2(110), graphene), and there the median error is 31% (0.09 eV), or 26% in PBEsol.", "Against 26 measured adsorption energies of metal atoms, nearly all on metals, r²SCAN+rVV10's median error is 26% (0.53 eV; always guessing the measured median gives 15%), and it binds too strongly in 21. That misses our mark of 10%.", "A harder search from other starts, begun on another potential, was made for 19 random cases of this sort (4 slower ones, on the less symmetric faces above all, had not ended, and may do worse). It changed 1 of 18 barriers by over 0.03 eV (+0.12 eV), and 3 more had a value in only one of the searches. Rearranged structures are only met by chance, and it met one over 0.1 eV below the usual search's lowest in 4 of those cases. In one its lowest site was 0.1 eV (3%) lower.", "Thicker or wider slabs of this sort weren't tried with an adatom."], "meanings": "An adsorption energy is from the clean slab and the free atom, and is negative where the atom binds. A barrier for hopping is the highest saddle on the lowest route that was found from the adatom's lowest site to a copy of it, less that site's energy. A structure counts as rearranged, and not as a site, if an atom of the slab has left its place, or if the adatom lies over 2 Å below where it would touch the slab from above (by covalent radii).", "doubts": ["Some of these results are doubtful; see the notes after them."], "energies_eV": {"barrier for hopping, in the easiest direction": {"r²SCAN+rVV10": 0.591, "rev-vdW-DF2": 0.353, "RPBE": 0.409}, "adsorption energy": {"r²SCAN+rVV10": -2.576, "rev-vdW-DF2": -2.546, "RPBE": -1.845}}, "agreement_between_methods": ["The barrier for hopping spans 0.238 eV among these 3 methods, or 53% of their mean size.", "The adsorption energy spans 0.731 eV among these 3 methods, or 31% of their mean size.", "They agree on the sign of each energy that more than one of them gives."], "rates_per_second": {"about": "At 25, 100, 250 and 400 °C, for crossing one copy of that saddle from the site that its barrier counts from, by transition-state theory with no tunnelling or recrossing. Every method takes r²SCAN+rVV10's prefactors, which treat the adatom alone, on a held slab, as a quantum harmonic oscillator. The prefactors haven't been checked against measurements, and an error of 0.1 eV in a barrier changes a rate 49-fold at 25 °C and 5.6-fold at 400 °C.", "hopping, in the easiest direction": {"prefactor": "2.3e12, 2.3e12, 2.2e12, 2.2e12 (from vibrations of 2.5, 2.5 and 7.8 THz at the site, and 4.4 and 5.0 THz across the saddle)", "r²SCAN+rVV10": "2.3e2, 2.4e4, 4.5e6, 8.4e7", "rev-vdW-DF2": "2.5e6, 3.9e7, 8.9e8, 5.1e9", "RPBE": "2.8e5, 6.8e6, 2.6e8, 1.9e9", "fastest_over_slowest": "1.1e4, 1.6e3, 2.0e2, 61"}}, "routes_in_r²SCAN+rVV10": {"barrier for hopping, in the easiest direction": "Routes of this height span the whole plane. On the corrected potential one of them has 1 move, of 3.0 Å, and advances by (-3.0, 0.0) Å."}, "sites_and_saddles_in_r²SCAN+rVV10": {"lowest site": {"nearest_neighbours_A": "1 N at 1.86, 4 Ti at 2.86", "height_over_the_clean_slab's_outermost_atom_A": 1.77, "most_displaced_atom_of_the_slab": "N, by 0.09 Å", "adatom's_Bader_charge_e": -0.07, "adatom's_Hirshfeld_moment_muB": 3.54, "cell's_moment_muB": 2.75, "change_in_the_work_function_eV": 0.85, "atoms_around_the_adatom_A": "Fe 0.00 0.00 0.00; N 0.00 0.00 -1.86; Ti -1.53 1.53 -1.87; Ti 1.53 1.53 -1.87; Ti -1.53 -1.53 -1.87; Ti 1.53 -1.53 -1.87; N 0.00 3.00 -1.79; N -3.00 0.00 -1.79; N 3.01 0.00 -1.79; N 0.00 -3.01 -1.79; Ti 0.00 0.00 -3.88"}, "saddle of the hop": {"energy_over_the_lowest_site_eV": 0.591, "nearest_neighbours_A": "2 N at 2.23, 2 Ti at 2.43", "height_over_the_clean_slab's_outermost_atom_A": 1.72, "most_displaced_atom_of_the_slab": "Ti, by 0.10 Å", "adatom's_Bader_charge_e": 0.07, "adatom's_Hirshfeld_moment_muB": 3.57, "cell's_moment_muB": 2.81, "change_in_the_work_function_eV": 0.69, "adatom's_rough_share_of_the_motion_along_the_path": 0.96, "atoms_around_the_adatom_A": "Fe 0.00 0.00 0.00; N 1.48 0.00 -1.66; N -1.48 0.00 -1.66; Ti 0.00 -1.58 -1.84; Ti 0.00 1.58 -1.84; N 1.50 -3.01 -1.74; N 1.50 3.01 -1.74; N -1.50 -3.01 -1.74; N -1.50 3.01 -1.74; Ti 2.99 -1.50 -1.86; Ti 2.99 1.50 -1.86; Ti -3.00 -1.50 -1.86; Ti -3.00 1.50 -1.86; Ti 1.48 0.00 -3.85; Ti -1.48 0.00 -3.85; N 0.00 -1.50 -3.88; N 0.00 1.50 -3.88"}}, "clean_surface": {"work_function_eV": {"r²SCAN+rVV10": 2.79, "rev-vdW-DF2": 3.18, "RPBE": 2.71}, "top_layer's_d_band_centre_from_the_Fermi_level_eV": {"r²SCAN+rVV10": {"Ti": 0.83}}}, "free_atom": {"moment_muB": {"r²SCAN+rVV10": 4.0, "rev-vdW-DF2": 4.0, "RPBE": 4.0}}, "notes_on_the_results": {"doubts": ["For the clean slab, the program warned in r²SCAN+rVV10 that it couldn't rule out a lower magnetic state.", "For the lowest site and saddle of the hop, the program warned in RPBE that some electron density remains in the middle of the vacuum."]}, "run_times": ["r²SCAN+rVV10 relaxation of a clean slab (72 atoms): 568 s on 16 vCPUs (AMD EPYC).", "search for sites and paths on the learned potential PET-OMat-S v1.0.0 (73 atoms): 51 s on 8 vCPUs (AMD EPYC).", "r²SCAN+rVV10 single points that steer the search in the DFT code, 3 runs (73 atoms): 258 to 411 s each on 16 vCPUs (Intel Xeon).", "search for sites and paths on the learned potential PET-OMat-S v1.0.0, corrected to the DFT points so far, 2 runs (73 atoms): 117 to 143 s each on 8 vCPUs (AMD EPYC).", "r²SCAN+rVV10 points that settle a minimum, and its search for lower states, in the DFT code (73 atoms): 711 s on 16 vCPUs (Intel Xeon 6975P-C).", "r²SCAN+rVV10 points that settle a saddle, and its search for lower states, in the DFT code (73 atoms): 1,215 s on 16 vCPUs (AMD EPYC).", "r²SCAN+rVV10 single point of a clean slab, with the search for lower states, in the DFT code (72 atoms): 603 s on 16 vCPUs (AMD EPYC).", "r²SCAN+rVV10 states of a free atom in the DFT code (1 atoms): 74 s on 8 vCPUs (AMD EPYC).", "r²SCAN+rVV10 single points for the adatom's vibrations in the DFT code, 2 runs (73 atoms): 812 to 1,612 s each on 16 vCPUs (Intel Xeon, Intel Xeon 6975P-C).", "rev-vdW-DF2 relaxation of a clean slab, 2 runs (72 atoms): 22 to 269 s each on 16 vCPUs (AMD EPYC).", "rev-vdW-DF2 single point of a clean slab, with the search for lower states, in the DFT code (72 atoms): 230 s on 16 vCPUs (AMD EPYC).", "rev-vdW-DF2 states of a free atom in the DFT code (1 atoms): 270 s on 8 vCPUs (AMD EPYC).", "rev-vdW-DF2 points that settle a minimum, and its search for lower states, in the DFT code (73 atoms): 322 s on 16 vCPUs (Intel Xeon).", "rev-vdW-DF2 points that settle a saddle, and its search for lower states, in the DFT code (73 atoms): 729 s on 16 vCPUs (AMD EPYC 9755).", "RPBE relaxation of a clean slab, 2 runs (72 atoms): 26 to 219 s each on 16 vCPUs (AMD EPYC).", "RPBE single point of a clean slab, with the search for lower states, in the DFT code (72 atoms): 207 s on 16 vCPUs (AMD EPYC).", "RPBE states of a free atom in the DFT code (1 atoms): 70 s on 8 vCPUs (AMD EPYC).", "RPBE points that settle a minimum, and its search for lower states, in the DFT code (73 atoms): 491 s on 16 vCPUs (Intel Xeon).", "RPBE points that settle a saddle, and its search for lower states, in the DFT code (73 atoms): 339 s on 16 vCPUs (AMD EPYC)."]}